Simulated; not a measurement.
{"material": "amorphous SiO₂/largely crystalline HfO₂ with an oxide layer of 50% Sr and 50% Zr, at 10.9×10¹⁴ cations/cm²", "family": "thinner and thicker dipole layers between amorphous silica and largely crystalline hafnia", "design": {"dopant": "Zr", "codopant": "Sr", "share": 50, "cations": 12}, "added_cations_1e14_per_cm2": {"Sr": 5.44, "Zr": 5.44}, "method": "Learned potentials made this structure. NEP89 quenched the two films, and PET-MAD relaxed them, and then, with every mass set to 25 u, melted the middle of the stack at 5000 K, held it at 3200 K for 4.5 ps, cooled it to 1400 K in 9 ps and then to 100 K, and relaxed it. r²SCAN at 500 eV (PAW, Γ point, dipole correction) then relaxed it for up to 12 steps, towards 0.12 eV/Å. Atoms tagged 0 stayed where the potentials put them, and those tagged 2 moved as one body. The undoped stacks' and crystalline oxides' values were calculated beforehand in the DFT code, with the same PAW files. A threshold shift is the vacuum step of a blank, which is the same stack with a layer of HfO₂, less this stack's. The blank's layer has as many cations as this one. What HSE06 adds to the blank is taken from a blank with eight. No cell was tested for whether bonds still join the silica to the hafnia.", "check_against_measurements": "At this dose the method failed its check. With La, Al and Y, mean shifts from the blank were 0.37 V off, where predicting no shift gives 0.29, though the three came out in the measured order. From the stack with no layer, which wasn't the check's zero, they were 0.20 V off. The measured values were interpolated or scaled from other doses, and the other elements and quantities are unchecked at this one. Measured with Sr alone, in other stacks: the most negative of five caps of unknown dose (Kirsch et al., Applied Physics Letters, 2008), whose shifts were 0.25 to 0.6 V in size (Sivasubramani et al., VLSI Symposium 2007). No measured shift was compared for Zr.", "limits": "There is no silicon channel, gate metal or fixed charge, and the layer was put at the interface by hand. The potentials have no explicit long-range electrostatics. PET-MAD's energies favour large dipoles more than r²SCAN's do, so it probably exaggerates differences between layers. The slab's free faces can set its gap. The melt's height is fixed by an assumed volume for each oxide, which the added thickness mostly repeats.", "note": "This is one small glass. Its step scatters from glass to glass by 0.6 to 1.2 V, depending on the layer, so only the mean of many is a prediction. A state's shares are as the DFT code divides it among the atoms, and another division would give other shares.", "zero_of_the_shifts": "The blank only adds HfO₂ to HfO₂, which should shift nothing, yet its vacuum step lies 0.41 ± 0.05 V from that of the stack with no layer, for an unknown cause. So the zero of these shifts is unsure by about that much, and those from the blank were mostly more negative than the measured ones.", "threshold_shift_of_all_cells_V": {"mean": -0.906, "standard_error": 0.074, "cells": 127, "mean_from_the_stack_with_no_layer": -0.501}, "r2SCAN": {"vacuum_step_hafnia_less_silica_eV": -1.433, "slab_gap_eV": 3.962, "highest_filled_state_shares": {"O": 0.95, "Si": 0.04, "Hf": 0.0, "Sr": 0.01, "Zr": 0.0}, "lowest_empty_state_shares": {"O": 0.39, "Si": 0.0, "Hf": 0.61, "Sr": 0.0, "Zr": 0.0}, "threshold_shift_V": 0.403, "largest_force_left_eV_per_angstrom": 1.331, "dopants": {"Sr": {"effective_coordination_number": 4.95, "oxygen_bond_angstrom": 2.525, "share_of_its_oxygens_on_Si": 0.42, "share_of_its_oxygens_on_Hf": 0.46}, "Zr": {"effective_coordination_number": 4.87, "oxygen_bond_angstrom": 2.047, "share_of_its_oxygens_on_Si": 0.21, "share_of_its_oxygens_on_Hf": 0.54}}, "Si_O_Si_bridges": 41, "oxygens_on_one_Si": 14, "O_O_bonds": 0}, "structure_from_the_learned_potentials": {"cell_angstrom": [10.5, 10.5, 31.0], "elements": "O Si O Si O O Si Si O Si O Si O O O O Si O O O O Si Si O O O Si O O O O O Si O O O O Si O O O O Si O O Si Si Si O O O Si O O Si O O O O O O Si Si O O O O O Si Si Si Si O Hf O O Hf O O O Hf Hf O O O Hf O Hf O Hf O O Hf O O O O Hf O O O O O Hf Hf O O Hf Hf O O Hf Hf O Hf O O Hf O O O O O O O O Hf O Hf O Hf O O O O O O Hf O O O Hf Hf Hf Sr Zr O Sr Zr Sr O O O Zr Zr O O O Zr Sr Zr O Sr O O O O O O O O Sr O O", "tags": "001110000111110001010111100110010101011101101011111100110110000000000011112222222112121111212222121111112121222222222121111222211122121211112111111111111111111111111111111111", "positions_angstrom": [[10.264, 2.8, 5.606], [2.263, 7.018, 7.151], [2.104, 4.487, 12.942], [5.994, 1.789, 11.79], [3.339, 6.181, 11.192], [3.798, 2.827, 8.396], [10.419, 5.594, 7.646], [8.931, 3.667, 6.115], [3.517, 6.931, 6.148], [5.893, 9.759, 15.229], [5.456, 2.829, 10.634], [3.994, 2.488, 9.956], [8.359, 4.428, 11.803], [7.415, 10.281, 14.856], [2.628, 7.058, 8.731], [5.298, 7.05, 7.972], [6.586, 6.3, 8.564], [10.123, 10.404, 13.317], [7.691, 7.498, 8.629], [8.878, 6.768, 10.843], [1.378, 5.684, 6.968], [0.494, 1.002, 12.524], [5.481, 1.209, 17.461], [9.007, 2.509, 10.05], [0.625, 0.388, 10.997], [4.754, 1.205, 6.454], [3.985, 2.627, 6.791], [6.253, 0.338, 11.011], [1.965, 1.25, 13.08], [5.816, 10.239, 8.425], [1.142, 0.468, 6.236], [5.042, 9.487, 13.91], [9.658, 3.0, 8.676], [2.89, 5.367, 15.247], [2.437, 2.69, 6.243], [0.754, 6.524, 14.038], [10.167, 6.987, 8.423], [7.652, 5.846, 11.398], [2.901, 3.434, 10.706], [5.033, 1.735, 13.039], [7.506, 3.908, 5.329], [1.485, 8.317, 10.743], [5.11, 10.2, 9.967], [3.308, 9.922, 7.546], [10.145, 2.421, 12.38], [5.055, 7.336, 6.384], [0.598, 9.567, 10.119], [9.068, 7.574, 9.46], [6.583, 5.745, 10.124], [7.561, 2.038, 12.242], [9.528, 9.044, 10.0], [2.363, 4.781, 11.413], [1.452, 8.335, 6.643], [1.031, 9.946, 8.643], [2.144, 6.91, 10.25], [3.903, 0.859, 10.066], [5.306, 8.948, 6.161], [1.196, 5.599, 10.577], [4.71, 8.785, 10.515], [5.923, 6.235, 5.519], [10.247, 4.506, 8.828], [1.723, 9.815, 7.221], [6.281, 4.722, 6.09], [6.855, 5.044, 7.579], [4.933, 3.802, 6.162], [8.547, 2.899, 7.498], [9.44, 5.187, 6.425], [0.447, 2.175, 8.091], [0.943, 2.064, 6.522], [4.836, 10.209, 7.119], [1.532, 5.18, 14.35], [8.808, 2.89, 11.618], [0.721, 0.085, 22.043], [0.696, 9.229, 20.239], [0.681, 6.476, 25.608], [0.676, 8.918, 25.669], [9.43, 2.53, 25.247], [2.426, 6.525, 23.649], [4.176, 6.475, 25.606], [2.427, 1.278, 23.665], [2.426, 7.771, 25.238], [4.099, 4.409, 19.98], [9.516, 5.132, 19.993], [9.427, 9.25, 23.856], [2.651, 8.213, 19.943], [5.929, 2.53, 25.247], [4.137, 0.448, 21.833], [6.186, 1.588, 21.556], [8.221, 9.221, 18.204], [2.553, 6.944, 21.628], [5.924, 6.529, 23.648], [6.128, 0.153, 20.221], [0.68, 5.112, 24.131], [2.427, 3.996, 23.85], [7.678, 8.918, 25.671], [0.678, 3.674, 25.666], [0.747, 7.87, 21.726], [9.427, 7.774, 25.24], [0.555, 4.069, 15.045], [3.216, 2.518, 15.676], [7.638, 7.889, 21.54], [2.195, 5.718, 20.02], [2.66, 3.096, 20.517], [9.374, 6.486, 21.495], [4.178, 10.364, 24.147], [9.552, 0.03, 20.07], [9.43, 6.526, 23.652], [5.824, 7.121, 17.664], [7.679, 10.366, 24.15], [5.929, 4.0, 23.852], [7.679, 1.232, 25.624], [2.428, 2.528, 25.247], [0.678, 10.364, 24.148], [9.431, 3.996, 23.848], [7.681, 5.112, 24.129], [0.681, 1.231, 25.624], [4.176, 8.916, 25.668], [9.399, 1.322, 21.588], [4.179, 1.23, 25.623], [9.422, 8.57, 16.051], [4.158, 5.401, 21.861], [0.649, 5.325, 22.042], [0.436, 2.592, 21.445], [5.929, 9.254, 23.86], [7.681, 3.675, 25.662], [5.928, 1.282, 23.665], [5.927, 7.772, 25.238], [3.858, 7.548, 17.471], [4.292, 9.645, 20.1], [5.372, 3.009, 20.494], [4.177, 5.112, 24.13], [2.427, 9.251, 23.856], [7.604, 5.443, 22.004], [9.428, 1.277, 23.666], [2.26, 0.196, 19.968], [7.676, 6.478, 25.602], [8.51, 3.885, 16.661], [2.261, 1.43, 21.542], [5.859, 8.263, 19.543], [7.755, 0.099, 22.08], [4.177, 3.673, 25.663], [0.752, 4.159, 20.205], [4.085, 4.23, 16.398], [5.962, 6.749, 21.413], [7.905, 5.706, 15.202], [7.73, 9.35, 20.148], [5.677, 5.718, 19.6], [7.464, 3.971, 18.927], [2.217, 6.924, 18.238], [8.002, 9.807, 12.524], [6.152, 8.531, 16.258], [0.893, 8.734, 18.229], [4.428, 0.304, 18.36], [8.526, 10.392, 16.589], [3.501, 1.043, 14.371], [5.665, 5.503, 16.352], [0.532, 6.207, 17.416], [7.814, 6.508, 17.64], [10.264, 3.203, 16.622], [4.813, 7.564, 12.496], [9.536, 7.535, 17.796], [0.596, 3.194, 18.444], [2.046, 0.721, 17.491], [9.534, 7.874, 19.912], [5.174, 2.801, 17.574], [2.534, 10.222, 15.412], [5.173, 0.592, 15.924], [3.346, 4.851, 18.095], [7.922, 2.486, 21.008], [4.351, 8.044, 21.715], [10.078, 1.157, 16.53], [0.869, 8.762, 14.631], [7.024, 6.52, 12.714], [7.085, 1.02, 17.588]]}, "structure_after_r2SCAN": {"cell_angstrom": [10.5, 10.5, 31.0], "elements": "O Si O Si O O Si Si O Si O Si O O O O Si O O O O Si Si O O O Si O O O O O Si O O O O Si O O O O Si O O Si Si Si O O O Si O O Si O O O O O O Si Si O O O O O Si Si Si Si O Hf O O Hf O O O Hf Hf O O O Hf O Hf O Hf O O Hf O O O O Hf O O O O O Hf Hf O O Hf Hf O O Hf Hf O Hf O O Hf O O O O O O O O Hf O Hf O Hf O O O O O O Hf O O O Hf Hf Hf Sr Zr O Sr Zr Sr O O O Zr Zr O O O Zr Sr Zr O Sr O O O O O O O O Sr O O", "tags": "001110000111110001010111100110010101011101101011111100110110000000000011112222222112121111212222121111112121222222222121111222211122121211112111111111111111111111111111111111", "positions_angstrom": [[10.264, 2.8, 5.606], [2.263, 7.018, 7.151], [2.352, 4.434, 12.871], [6.043, 1.792, 11.735], [3.466, 6.107, 11.024], [3.798, 2.827, 8.396], [10.419, 5.594, 7.646], [8.931, 3.667, 6.115], [3.517, 6.931, 6.148], [6.369, 9.882, 15.079], [5.444, 2.831, 10.614], [4.003, 2.433, 9.935], [8.471, 4.488, 11.763], [7.846, 10.481, 14.691], [2.628, 7.058, 8.731], [5.298, 7.05, 7.972], [6.586, 6.3, 8.564], [10.109, 10.35, 13.136], [7.691, 7.498, 8.629], [8.842, 6.866, 10.874], [1.378, 5.684, 6.968], [0.47, 1.012, 12.461], [5.924, 1.289, 17.176], [9.023, 2.499, 10.052], [0.762, 0.451, 10.946], [4.754, 1.205, 6.454], [3.985, 2.627, 6.791], [6.343, 0.371, 10.95], [1.887, 1.221, 13.186], [5.816, 10.239, 8.425], [1.142, 0.468, 6.236], [5.746, 9.273, 13.749], [9.658, 3.0, 8.676], [3.608, 5.418, 14.938], [2.437, 2.69, 6.243], [2.066, 6.973, 13.557], [10.167, 6.987, 8.423], [7.654, 5.857, 11.391], [2.853, 3.337, 10.65], [5.049, 1.703, 12.975], [7.506, 3.908, 5.329], [1.524, 8.328, 10.744], [5.166, 10.162, 9.993], [3.308, 9.922, 7.546], [10.165, 2.455, 12.384], [5.055, 7.336, 6.384], [0.637, 9.587, 10.128], [9.073, 7.606, 9.454], [6.623, 5.711, 10.106], [7.554, 2.148, 12.228], [9.566, 9.067, 9.999], [2.48, 4.752, 11.323], [1.452, 8.335, 6.643], [1.031, 9.946, 8.643], [2.195, 6.915, 10.262], [3.94, 0.809, 10.072], [5.306, 8.948, 6.161], [1.244, 5.607, 10.628], [4.826, 8.772, 10.643], [5.923, 6.235, 5.519], [10.247, 4.506, 8.828], [1.723, 9.815, 7.221], [6.281, 4.722, 6.09], [6.855, 5.044, 7.579], [4.933, 3.802, 6.162], [8.547, 2.899, 7.498], [9.44, 5.187, 6.425], [0.447, 2.175, 8.091], [0.943, 2.064, 6.522], [4.836, 10.209, 7.119], [2.178, 5.514, 14.148], [8.829, 2.926, 11.606], [1.265, 0.424, 21.914], [1.225, 9.552, 20.134], [1.245, 6.843, 25.472], [1.24, 9.285, 25.533], [9.995, 2.897, 25.11], [2.991, 6.892, 23.513], [4.74, 6.842, 25.47], [2.992, 1.645, 23.529], [2.991, 8.138, 25.102], [4.665, 4.74, 19.903], [10.074, 5.444, 19.861], [9.991, 9.617, 23.72], [3.21, 8.557, 19.835], [6.494, 2.897, 25.111], [4.705, 0.792, 21.7], [6.74, 1.902, 21.391], [8.853, 9.555, 18.025], [3.113, 7.282, 21.504], [6.488, 6.896, 23.512], [6.678, 0.483, 20.041], [1.244, 5.48, 23.995], [2.992, 4.363, 23.714], [8.243, 9.285, 25.535], [1.242, 4.042, 25.53], [1.302, 8.207, 21.61], [9.992, 8.141, 25.103], [0.917, 4.897, 14.981], [3.207, 2.728, 15.773], [8.211, 8.24, 21.378], [2.756, 6.059, 19.906], [3.223, 3.448, 20.45], [9.943, 6.808, 21.348], [4.742, 10.732, 24.011], [10.106, 0.356, 19.932], [9.995, 6.893, 23.516], [6.368, 7.333, 17.601], [8.243, 10.733, 24.013], [6.494, 4.368, 23.716], [8.243, 1.6, 25.488], [2.993, 2.895, 25.111], [1.242, 10.732, 24.012], [9.996, 4.363, 23.712], [8.246, 5.479, 23.992], [1.246, 1.598, 25.488], [4.74, 9.283, 25.531], [9.945, 1.652, 21.447], [4.743, 1.597, 25.487], [10.025, 8.855, 15.86], [4.726, 5.744, 21.749], [1.215, 5.657, 21.896], [0.978, 2.908, 21.244], [6.493, 9.621, 23.724], [8.246, 4.042, 25.526], [6.493, 1.649, 23.529], [6.491, 8.139, 25.102], [4.395, 7.717, 17.306], [4.85, 9.962, 19.986], [5.937, 3.308, 20.28], [4.742, 5.479, 23.994], [2.991, 9.618, 23.72], [8.171, 5.79, 21.871], [9.993, 1.644, 23.53], [2.813, 0.522, 19.86], [8.24, 6.845, 25.466], [9.103, 4.032, 16.525], [2.807, 1.762, 21.409], [6.427, 8.563, 19.41], [8.3, 0.437, 21.932], [4.742, 4.04, 25.527], [1.316, 4.477, 20.017], [4.55, 4.386, 16.365], [6.544, 7.094, 21.29], [8.259, 5.744, 15.104], [8.286, 9.679, 19.952], [6.25, 6.034, 19.481], [8.07, 4.294, 18.775], [2.748, 7.276, 18.149], [7.962, 9.5, 12.363], [6.664, 8.781, 16.241], [1.452, 9.056, 18.12], [4.921, 0.422, 18.151], [9.047, 10.676, 16.308], [3.528, 1.376, 14.349], [6.174, 5.63, 16.394], [1.109, 6.538, 17.332], [8.378, 6.77, 17.457], [10.9, 3.506, 16.394], [4.624, 7.438, 12.76], [10.081, 7.855, 17.61], [1.122, 3.527, 18.264], [2.435, 0.9, 17.436], [10.098, 8.18, 19.76], [5.598, 2.869, 17.242], [2.988, 10.34, 15.341], [5.529, 0.724, 15.64], [3.86, 5.051, 18.026], [8.47, 2.8, 20.838], [4.926, 8.385, 21.587], [10.626, 1.456, 16.26], [1.35, 9.037, 14.294], [7.014, 6.471, 12.726], [7.522, 1.15, 17.314]]}, "run_times": ["melt and quench of 2 cells with the learned potential PET-MAD, 64 runs (174 atoms): 2,868 to 5,263 s each on 4 vCPUs (AMD EPYC, Intel Xeon).", "r²SCAN relaxation, 127 runs (174 atoms): 126 to 1,047 s each on 16 vCPUs (AMD EPYC, Intel Xeon).", "HSE06 single point, 4 runs (174 atoms): 421 to 773 s each on 16 vCPUs (AMD EPYC)."]}